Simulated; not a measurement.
{"formula": "Fe6NiPd5", "space_group": "Immm", "property": "magnetic ground state among collinear orders", "method": {"name": "r²SCAN", "program": "dft", "known_error": "On metals of V to Ni other than oxides and halides in our tests, it told rightly whether a magnet has a net moment or is an antiferromagnet in 82 of 96, made strong magnets' net moments 14% too large on average, and gave moments to 13 of 22 that have no magnetic order. Its competing phases and elements may have used any of our builds. Put on one zero, their energies agreed within 0.13 meV per atom in nine of ten, but about one magnetic run in fifty ended in another state."}, "notes": ["The moments are spins alone, and a site's is that within a sphere whose radius is about 0.4 of its atom's shortest bond.", "A label such as Fe1 counts that element's sites, in the structure's order.", "Moments that are too large can reverse the polarisation's sign, as they do in iron.", "r²SCAN puts the magnetic metals Cr, Fe and Co too low in energy beside many of their compounds, so one that has been made can seem unstable, most of all where that element is among its competing phases.", "In our tests r²SCAN made most magnetic metals' net moments too large, a few by over half. A weak moment can be several times too large, and even a large one may not be real."], "caution": "Some of these results are doubtful; see the notes after them.", "values": {"magnetic_order": "ferromagnetic", "kind_of_order_is_decided_in_this_method": true, "net_moment_μB_per_formula_unit": 20.85, "magnetisation_T": 1.52, "site_moments_μB": {"Fe1": 3.16, "Fe2": 3.21, "Ni": 0.86, "Pd1": 0.35, "Pd2": 0.36, "Pd3": 0.36}, "spin_polarisation_at_fermi_level_percent": -55, "list_of_orders": [{"order": "parallel spins", "energy_meV_per_magnetic_atom": 0}, {"order": "spins opposed in none of the Fe1–Fe2 pairs at 2.64 Å, none of the Fe2–Fe2 pairs at 2.73 Å, half of the Fe1–Fe1 pairs at 3.65 Å and none of the Fe1–Fe2 pairs at 3.82 Å", "energy_meV_per_magnetic_atom": 48}, {"order": "spins opposed in none of the Fe1–Fe2 pairs at 2.64 Å, all of the Fe2–Fe2 pairs at 2.73 Å, none of the Fe1–Fe1 pairs at 3.65 Å and all of the Fe1–Fe2 pairs at 3.82 Å", "energy_meV_per_magnetic_atom": 110}, {"order": "spins opposed in all of the Fe1–Fe2 pairs at 2.64 Å, all of the Fe2–Fe2 pairs at 2.73 Å, all of the Fe1–Fe1 pairs at 3.65 Å and none of the Fe1–Fe2 pairs at 3.82 Å", "energy_meV_per_magnetic_atom": 187}]}, "structure": {"cell": {"a": 3.771, "b": 7.458, "c": 11.333}, "sites": [["Fe", "4g", 0, 0.2448, 0], ["Fe", "8l", 0, 0.2534, 0.3368], ["Ni", "2b", 0, 0.5, 0.5], ["Pd", "2c", 0.5, 0.5, 0], ["Pd", "4i", 0, 0, 0.1621], ["Pd", "4j", 0.5, 0, 0.3321]], "relaxed_in": "r²SCAN", "starting_structure": "a calculated one from the Alexandria database"}, "ground_state": {"method": "r²SCAN", "program": "dft", "energy_above_hull_meV_per_atom": 21}, "notes_on_the_results": {"notes": ["By their coarse meshes of k-points, the list's energies can be several meV off.", "The polarisation is averaged over about 0.1 eV, and is negative since it favours the minority spin.", "This is the lowest state found from 19 collinear starts. The list's distances and energies, per Fe or Ni atom, are from rougher runs with fewer k-points, on the structure relaxed from parallel spins. With the two compared states relaxed and with the full k-points, the best other state of short period (spins opposed in none of the Fe1–Fe2 pairs at 2.64 Å, none of Fe2–Fe2 at 2.73 Å, all of Fe1–Fe1 at 3.65 Å and none of Fe1–Fe2 at 3.82 Å) lies 109 meV per Fe or Ni atom higher. An order that turns over less often, as with two layers up and two down, or unevenly, as with one spin in four, lies closer to parallel spins, at +49 meV per Fe or Ni atom with the full k-points, but isn't counted as the best other state. The list leaves out further states, from +112 up."]}}